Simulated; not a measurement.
{"formula": "C28H32MnN10O8", "space_group": "P-1", "property": "Bader charges", "method": {"name": "r²SCAN+rVV10, with Bader's analysis of the density", "program": "our DFT code", "known_error": "In our tests on over 100 crystals, our DFT code's and VASP's mean charges of an element differed by 0.01 e in the median, and by about 0.3 e at most, in perchlorates, where our DFT code's match a calculation with all the electrons."}, "notes": ["Sites are numbered by element in the order of the structure's list, and are given only where an element's atoms differ by 0.05 e or more.", "A Bader charge is not an oxidation state: in a salt it's usually smaller, and in an alloy it also counts how the atoms share the space.", "Our own script averages the atoms' charges, and gives any maximum of the density on a bond between two like atoms of a non-metal or metalloid to those atoms.", "The remaining notes are on the crystal's structure and ground state.", "Without a U, the gap in r²SCAN+rVV10 of a compound with moments on an open d shell can be several times too narrow.", "r²SCAN+rVV10 can choose the wrong magnetic order, or give one to a crystal that really has none."], "caution": "The crystal's structure or ground state is in some doubt; see the notes after the results.", "structure": {"cell": {"a": 7.998, "b": 9.942, "c": 10.625, "alpha": 100.52, "beta": 106.92, "gamma": 106.99}, "sites": [["Mn", "1a", 0, 0, 0], ["C", "2i", 0.0421, 0.9098, 0.273], ["C", "2i", 0.0904, 0.8543, 0.498], ["C", "2i", 0.2075, 0.3463, 0.0457], ["C", "2i", 0.1664, 0.733, 0.5094], ["C", "2i", 0.2127, 0.6625, 0.4062], ["C", "2i", 0.1851, 0.6881, 0.6279], ["C", "2i", 0.2744, 0.5469, 0.4216], ["C", "2i", 0.3003, 0.0908, 0.3217], ["C", "2i", 0.3105, 1.0506, 0.4391], ["C", "2i", 0.3806, 0.4561, 0.1091], ["C", "2i", 0.2516, 0.5758, 0.6454], ["C", "2i", 0.2948, 0.5039, 0.5406], ["C", "2i", 0.4092, 0.2406, 0.089], ["C", "2i", 0.2913, 0.5418, 0.7812], ["O", "2i", 0.1646, 0.8812, 0.9306], ["O", "2i", 0.3786, 0.1938, 0.7481], ["O", "2i", 0.3404, 0.7725, 0.1188], ["O", "2i", 0.4306, 0.0207, 0.8337], ["N", "2i", 0.1318, 1.0018, 0.218], ["N", "2i", 0.1445, 0.9356, 0.4066], ["N", "2i", 0.2266, 0.2119, 0.0339], ["N", "2i", 0.5071, 0.387, 0.1357], ["N", "2i", 0.4883, 0.1473, 0.8205], ["H", "2i", 0.0712, 0.3548, 0.0089], ["H", "2i", 0.0635, 0.1908, 0.5402], ["H", "2i", 0.0977, 0.1721, 0.7779], ["H", "2i", 0.1395, 0.9324, 0.5997], ["H", "2i", 0.2016, 0.6968, 0.3136], ["H", "2i", 0.24, 0.8514, 1.0041], ["H", "2i", 0.1485, 0.7424, 0.7085], ["H", "2i", 0.3059, 0.4901, 0.3395], ["H", "2i", 0.252, 0.9392, 0.8957], ["H", "2i", 0.4248, 0.5743, 0.1389], ["H", "2i", 0.4033, 0.1776, 0.3067], ["H", "2i", 0.4161, 0.0938, 0.541], ["H", "2i", 0.2136, 0.5816, 0.8388], ["H", "2i", 0.3454, 0.415, 0.5524], ["H", "2i", 0.2559, 0.4243, 0.7684], ["H", "2i", 0.4732, 0.1594, 0.0995]], "relaxed_in": "r²SCAN+rVV10", "starting_structure": "a measured one from the Crystallography Open Database"}, "values": {"mean_charges_e": {"Mn": 1.55, "C": 0.3, "O": -0.76, "N": -0.89, "H": 0.16}, "charges_of_unlike_sites_e": {"C1": 1.05, "C2": 0.36, "C3": 0.42, "C4": -0.03, "C5": -0.05, "C6": -0.03, "C7": -0.03, "C8": 0.44, "C9": 0.35, "C10": 0.34, "C11": -0.02, "C12": -0.05, "C13": 1.04, "C14": 0.35, "O1": -1.28, "O2": -0.57, "O3": -0.59, "O4": -0.61, "N1": -1.33, "N2": -1.35, "N3": -1.33, "N4": -1.32, "N5": 0.88, "H1": 0.09, "H2": 0.07, "H3": 0.15, "H4": 0.09, "H5": 0.06, "H6": 0.64, "H7": 0.08, "H8": 0.06, "H9": 0.63, "H10": 0.17, "H11": 0.09, "H12": 0.13, "H13": 0.07, "H14": 0.05, "H15": 0.06, "H16": 0.15}, "mean_basin_volumes_Å3": {"Mn": 10.3, "C": 10.1, "O": 16.5, "N": 11.1, "H": 5.6}}, "ground_state": {"method": "r²SCAN+rVV10", "program": "our DFT code", "energy_above_hull_meV_per_atom": 287, "magnetic_order": "ferromagnetic", "kind_of_order_is_decided_in_this_method": false}, "notes_on_the_results": {"notes": ["The basins leave out 3% of the cell, where the density is under 0.001 electrons per bohr³.", "The remaining notes are on the crystal's structure and ground state.", "The crystal's relaxation moved far from the starting structure.", "Its volume ends 8% smaller than in the measured structure from which it began. The calculation leaves out thermal and zero-point expansion.", "The magnetic order is undecided, since the lowest states are too close to rank with confidence. The spins lie 8.0 Å or more apart and hardly couple, so they would be paramagnetic at all but the lowest temperatures."]}, "run_times": {"this_property": ["Our DFT code, r²SCAN+rVV10 single point with Bader charges (79 atoms, 72 k-points, spin-polarised): 3.9 min on 16 vCPUs (AMD EPYC)."]}}